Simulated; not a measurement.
{"formula": "K3Sm(PO4)2", "space_group": "P2_1/m", "property": "effective masses", "method": {"name": "r²SCAN without spin–orbit coupling or phonons, as the bare bands' conductivity masses, averaged over each edge's carriers at 300 K", "program": "Our DFT code and BoltzTraP2 26.3.1"}, "notes": ["A carrier's mass is the harmonic mean over directions.", "The distance to the next band is the least at one k-point, among the states within 0.1 eV of the edge.", "Real 4f levels, which are left out, can lie within the gap, and then take the place of a band edge.", "Coordinates of k are in the reciprocal axes of the conventional cell.", "The remaining notes are on the crystal's structure and ground state.", "Sm is calculated as trivalent, with its 4f electrons held in the core, so their moment and levels are left out. Its PAW file is pslibrary's, regenerated with an added f projector that was set by agreement with VASP.", "Sm's empty 4f level may really lie below the conduction band, and narrow the gap.", "The gap in r²SCAN is usually too narrow, unless a real 4f level lies inside it."], "caution": "Some of these results are doubtful; see the notes after them.", "structure": {"cell": {"a": 7.409, "b": 5.638, "c": 9.476, "beta": 90.78}, "sites": [["K", "2e", 0.0069, 0.25, 0.1901], ["K", "2e", 0.2993, 0.25, 0.9176], ["K", "2e", 0.8639, 0.25, 0.5923], ["Sm", "2e", 0.5065, 0.25, 0.2914], ["P", "2e", 0.308, 0.25, 0.5738], ["P", "2e", 0.7333, 0.25, 0.9128], ["O", "2e", 0.2175, 0.25, 0.4254], ["O", "2e", 0.5132, 0.25, 0.5496], ["O", "2e", 0.6762, 0.25, 0.0692], ["O", "2e", 0.9381, 0.25, 0.8991], ["O", "4f", 0.2524, 0.0264, 0.6568], ["O", "4f", 0.3461, 0.5269, 0.1611]], "relaxed_in": "r²SCAN", "starting_structure": "a calculated one from the Materials Project"}, "values": {"electron_mass_mₑ": 0.88, "electron_masses_by_direction_mₑ": {"along b": 0.61, "at 15° from [101]": 1.0, "at 23° from a": 1.3}, "electron_density_of_states_mass_mₑ": 0.85, "effective_density_of_conduction_states_at_300_K_per_cm3": 2e+19, "conduction_bottom_at": "Γ", "distance_to_the_next_conduction_band_eV": 0.35, "hole_mass_mₑ": 11, "hole_masses_by_direction_mₑ": {"at 3° from a": 7.5, "along b": 10, "at 3° from the normal to the ab plane": 22}, "hole_density_of_states_mass_mₑ": 16, "effective_density_of_valence_states_at_300_K_per_cm3": 1.7e+21, "valence_top_at": "near k = (0, 0.43, 0.5)", "distance_to_the_next_valence_band_eV": 0.0}, "ground_state": {"method": "r²SCAN", "program": "our DFT code", "energy_above_hull_meV_per_atom": 0, "magnetic_order_without_4f_moments": "none"}, "notes_on_the_results": {"on_the_method": {"known_error": "We have no test on bands as narrow as its holes', whose masses depend strongly on the functional, and whose real carriers often hop as small polarons."}}, "run_times": {"this_property": ["Our DFT code, r²SCAN single point with band energies, 5 runs (28 atoms, 24 k-points): from 16 s (bands at 39 k-points) to 30 s (bands at 320 k-points) on 16 vCPUs (AMD EPYC), summing to 2.0 min.", "Our DFT code, r²SCAN single point with band energies (28 atoms, 24 k-points, bands at 1 k-point): 20 s on 4 vCPUs (AMD EPYC).", "BoltzTraP2, band interpolation and Boltzmann transport (28 atoms, 8 bands, 527 irreducible k-points): 5 s on 4 vCPUs (AMD EPYC).", "Together these used 33 vCPU-minutes."]}}